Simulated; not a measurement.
{"formula": "Pr2Te4O11", "space_group": "C2/c", "property": "relaxed structure and ground state", "method": {"name": "revPBE+D3", "program": "our DFT code", "in_general": "The crystal is relaxed with density functional theory in our DFT code, a plane-wave PAW code, using revPBE+D3, with spin. That is revPBE, a GGA functional, with the D3(BJ) correction for dispersion forces. DFT starts from a learned potential's guess (PET-MAD or PET-OMat) where that lies near the starting structure, and from the starting structure too where the guess goes far. A few collinear magnetic orders are tried wherever a moment survives, and the relaxation keeps the starting symmetry unless such an order lowers it. All this is at 0 K, for perfectly ordered crystals, without zero-point energy, spin–orbit coupling or a Hubbard U.", "caveats": ["Holding 4f in the core can leave false steps in formation energy against La and Lu, which keep it in the valence. We haven't measured them in revPBE+D3. A frozen 4f shell overstates the lanthanides' contraction. In our r²SCAN tests against measured cells, insulators' volumes were typically 2% too large with Pr or Nd and 1 to 2% too small with Dy to Tm, against 0.5% too large with Y, La or Lu.", "Pr's filled 4f level can really lie above the anions' bands, and narrow the gap greatly. Pr₂O₃'s measured optical gap is 3.9 eV (quoted by Boust et al., arXiv:2110.00400), while in our test HSE06 gave 5.3 with that shell frozen.", "Our PAW files hold the 4f electrons of Pr in the core, as those of a trivalent ion, so its 4f moments and levels are left out unless a method treats that shell by name."]}, "notes": ["Pr is calculated as trivalent, with its 4f electrons held in the core, so their moment and levels are left out. Its PAW file is pslibrary's, regenerated by Quantum ESPRESSO 7.5's atomic code with an added f projector that was set by agreement with VASP."], "structure": {"cell": {"a": 12.762, "b": 5.26, "c": 16.302, "beta": 106.4}, "sites": [["Pr", "8f", 0.1188, 0.2429, 0.0376], ["Te", "8f", 0.1227, 0.2314, 0.7055], ["Te", "8f", 0.1268, 0.2205, 0.3686], ["O", "4e", 0, 0.633, 0.25], ["O", "8f", 0.0273, 0.0946, 0.6024], ["O", "8f", 0.0713, 0.3779, 0.4521], ["O", "8f", 0.1514, 0.4406, 0.1753], ["O", "8f", 0.2063, 0.0398, 0.9405], ["O", "8f", 0.2477, 0.4352, 0.3674]], "relaxed_in": "revPBE+D3", "starting_structure": "a measured one from the Crystallography Open Database", "before_relaxation": {"space_group": "C2/c", "cell": {"a": 12.688, "b": 5.236, "c": 16.292, "beta": 106.05}, "sites": [["Pr", "8f", 0.1189, 0.2442, 0.0376], ["Te", "8f", 0.1198, 0.2296, 0.703], ["Te", "8f", 0.1295, 0.2224, 0.3714], ["O", "4e", 0, 0.6458, 0.25], ["O", "8f", 0.0266, 0.0948, 0.6014], ["O", "8f", 0.0724, 0.3795, 0.4528], ["O", "8f", 0.1476, 0.4453, 0.1727], ["O", "8f", 0.2068, 0.0394, 0.9422], ["O", "8f", 0.2495, 0.4336, 0.3703]]}}, "values": {"volume_Å3_per_atom": 15.44, "density_g_per_cm3": 6.13, "formation_energy_eV_per_atom": -1.768, "band_gap_eV": 3.28, "least_direct_gap_eV": 3.44, "magnetic_order_without_4f_moments": "none"}, "measured": ["Measured at an unlisted temperature: a = 12.688 Å, b = 5.236 Å, c = 16.292 Å and β = 106.05° (Ijjaali et al., Journal of Alloys and Compounds 354, 115, 2003; COD 1531569). The relaxed volume is 0.9% larger. In the measured cell, the relaxed fractional coordinates put every atom within 0.07 Å of its measured place."], "notes_on_the_results": {"notes": ["Relaxed Pr₂Te₄O₁₁: space group C2/c, 34 atoms in the primitive cell, 15.44 Å³ per atom, 6.13 g/cm³", "Neighbours: Pr has 8 O at 2.40 to 2.62 Å [1 more O at 3.54 Å]. Te1 has 4 O (3 at 1.86 to 2.03 and 1 at 2.46 Å) [TeO₃ trigonal pyramid]. Te2 has 3 O (1 at 1.89, 1 at 1.90 and 1 at 1.92 Å) [TeO₃ trigonal pyramid]. O1 has 2 Te at 2.03 Å (139° apart). O2, O3 and O5 have 1 Te at 1.89 to 1.92 Å and 2 Pr at 2.41 to 2.62 Å. O4 has 1 Te at 1.86 Å and 1 Pr at 2.40 Å. O6 has 2 Te at 1.92 and 2.46 Å and 1 Pr at 2.54 Å. The shortest Pr–Pr distance is 3.88 Å.", "Formation energy: −1.768 eV per atom, from double hcp Pr (space group P6_3/mmc), trigonal Te (space group P3_121) and O₂ molecules.", "Holding 4f in the core can leave false steps in formation energy against La and Lu, which keep it in the valence. We haven't measured them in revPBE+D3. A frozen 4f shell overstates the lanthanides' contraction. In our r²SCAN tests against measured cells, insulators' volumes were typically 2% too large with Pr or Nd and 1 to 2% too small with Dy to Tm, against 0.5% too large with Y, La or Lu. Pr's filled 4f level can really lie above the anions' bands, and narrow the gap greatly. Pr₂O₃'s measured optical gap is 3.9 eV (quoted by Boust et al., arXiv:2110.00400), while in our test HSE06 gave 5.3 with that shell frozen.", "Magnetism: no moments survive from a start with parallel spins. Pr's 4f moment is left out, since its 4f electrons are held in the core.", "Band gap (revPBE+D3): 3.28 eV, indirect, from Γ to a point near k = (0, 0.4, 0). The least direct gap is 3.44 eV, at a point near k = (0, 0.54, 0). Here k is in the reciprocal axes of the conventional cell."]}, "run_times": {"this_calculation": ["The learned potential PET-OMat, first guess at the structure, which DFT may not use (34 atoms): 18 s on 4 vCPUs (AMD EPYC).", "Our DFT code, revPBE+D3 single point, 2 runs (34 atoms): 19 s (25 k-points, spin-polarised) and 24 s (98 k-points) on 16 vCPUs.", "Our DFT code, revPBE+D3 relaxation (34 atoms, 25 k-points, 11 steps): 78 s on 16 vCPUs (AMD EPYC).", "Our DFT code, revPBE+D3 single point with band energies, 3 runs (34 atoms, 25 k-points): from 10 s (bands at 30 k-points) to 25 s (bands at 44 k-points) on 16 vCPUs, summing to 56 s.", "s-dftd3, D3 dispersion energies at several volumes (34 atoms): 1 s on 4 vCPUs (AMD EPYC).", "Together these used 48 vCPU-minutes."]}}